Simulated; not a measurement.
{"formula": "TiVMoZn", "space_group": "P4mm", "property": "optical response and colour of a metal", "method": {"name": "r²SCAN", "program": "dft", "known_error": "In our tests on 21 metals, its reflectance near 633 nm missed the measured one by 4 percentage points in the median, but by 19 to 28 in copper, TiN and AuAl₂, and in an earlier test by 38 in VN."}, "notes": ["The spectrum is that of independent particles, without local fields or spin–orbit coupling. The free electrons' damping isn't calculated, but taken as 0.1 eV. The transitions between bands are smeared by 0.1 eV, and their lifetimes, which would smooth peaks and dips, are left out.", "A reflectance is a flat surface's at normal incidence, and the colour is that of its mirror reflection in daylight. They and ε are means over polarisations. The film is free-standing and has that mean ε, and the sunlight is AM1.5G. The sphere is far smaller than the wavelength, and a value for a range is a mean over photon energy.", "These are the figures of the magnetic order that is given, and can change much with that order. The plasma energy and colour can be far off if the moments are false.", "The lowest plasmon is taken as the first energy at which ε₁ rises through zero with an ε₂ under 2, or under 5 if that zero is sharp. The strongest peak of energy loss can lie far higher. Over 8 eV ε₁ often grazes zero, so the plasmon can be many eV wide, and another zero could have counted. Its energy hasn't been tested against measurement.", "The remaining notes are on the crystal's structure and ground state.", "r²SCAN can give a metal moments that are too large, or that the real one lacks, and can choose the wrong order."], "values": {"unscreened_plasma_energy_of_free_electrons_eV": 3.15, "least_unscreened_plasma_energy_over_polarisations_eV": 2.36, "polarisation_of_plasmon_and_onset": "across c", "lowest_plasmon_eV": 15.53, "interband_onset_eV": null, "reflectance_percent": {"450 nm": 56, "550 nm": 58, "633 nm": 60, "650 nm": 59}, "permittivity_at_633_nm": {"ε1": 4.1, "ε2": 32}, "interband_ε2": {"0.5 eV": 67, "0.75 eV": 44, "1 eV": 36, "1.25 eV": 35, "1.5 eV": 32, "2 eV": 31, "3 eV": 20, "5 eV": 10}, "colour_CIELAB": {"L*": 81, "a*": 1, "b*": 1, "C*": 2}, "sunlight_absorbed_by_an_opaque_piece_percent": 41, "daylight_through_a_10_nm_film_percent": 15, "width_of_hyperbolic_range_eV": 0.0, "absorption_of_a_small_sphere_in_water_um2_per_um3": {"400 to 700 nm": 10, "700 to 1350 nm": 3.6}, "mean_interband_ε2_from_800_to_2500_nm": 40}, "structure": {"cell": {"a": 3.163, "c": 5.931}, "sites": [["Ti", "1a", 0, 0, 0], ["V", "1a", 0, 0, 0.4836], ["Mo", "1b", 0.5, 0.5, 0.2556], ["Zn", "1b", 0.5, 0.5, 0.7363]], "relaxed_in": "r²SCAN", "starting_structure": "a calculated one from the Alexandria database"}, "ground_state": {"method": "r²SCAN", "program": "dft", "energy_above_hull_meV_per_atom": 55, "magnetic_order": "antiferromagnetic"}, "notes_on_the_results": {"notes": ["The free electrons' plasma energy is 3.15 eV (3.5 across c and 2.4 along c). The plasmon is given for light polarised across c, where the crystal conducts best. That polarisation's ε₁ first rises through zero at 0.70 eV, but with an ε₂ of 53 that is too damped to count as a plasmon. The lowest zero that is sharp, or has little loss, is the plasmon at 15.53 eV.", "For light polarised across c, the ε₂ of the transitions between bands is already over 1 at 0.3 eV, the lowest energy that is looked at, so no onset is given. A clear window, in which it stays under 1 just above the plasmon, is looked for only where the plasmon lies under 5 eV.", "The absorption of a small sphere of it in water has no strong, clear peak between 0.5 and 5 eV, but rises to 49 μm² per μm³ by 5 eV. The sphere's plasmon needs ε₁ near −3.5 and a small ε₂.", "From 2.65 eV to 3.55 eV, ε₁ is negative for one polarisation and positive for another, and that is the widest of several such stretches. But to count as hyperbolic it has to be larger in size than ε₂ in both, and no such range is 0.05 eV wide. Within that stretch it comes nearest at 2.88 eV, where ε is −4.6 + 22i across c and 4.4 + 21i along c."]}, "run_times": {"this_property": ["r²SCAN single point with independent-particle optics (8 atoms, 1,944 k-points, 119 bands, k·p interpolation between the k-points, spin-polarised): 2.1 min on 16 vCPUs (AMD EPYC)."]}}